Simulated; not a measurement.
{"formula": "RhOF", "space_group": "Pmmn", "property": "spin–orbit splittings at the band edges", "method": {"name": "r²SCAN with spin–orbit coupling", "program": "dft", "known_error": "In our tests on 11 semiconductors with no atom heavier than tellurium, r²SCAN's split-off energies were typically 5% under the measured ones (in Carrier and Wei, arXiv:cond-mat/0403409), while its gaps are usually too narrow, and its spin splittings have had only one test against measurement (Sakano et al., arXiv:1205.3005)."}, "notes": ["The bands, and so the gap, were made self-consistent with spin–orbit coupling, with no atom moved.", "The crystal has an inversion, which with time reversal keeps every level twofold, so no band's spins are split."], "caution": "The crystal's structure or ground state is in some doubt; see the notes after the results.", "values": {"r²SCAN_gap_without_the_coupling_eV": 0.54, "r²SCAN_gap_with_the_coupling_eV": 0.56, "valence_top_at": "Γ", "conduction_bottom_at": "Γ", "valence_spin_splitting_meV": 0, "valence_spin_splitting_coefficient_α_eV_Å": 0, "conduction_spin_splitting_meV": 0, "conduction_spin_splitting_coefficient_α_eV_Å": 0}, "structure": {"origin_choice": 2, "cell": {"a": 3.087, "b": 4.016, "c": 5.502}, "sites": [["Rh", "2a", 0.25, 0.25, 0.157], ["O", "2b", 0.25, 0.75, 0.0806], ["F", "2b", 0.25, 0.75, 0.6058]], "relaxed_in": "r²SCAN+rVV10", "starting_structure": "a calculated one from the Open Quantum Materials Database"}, "ground_state": {"method": "r²SCAN+rVV10", "program": "dft", "energy_above_hull_meV_per_atom": 65, "magnetic_order": "none"}, "notes_on_the_results": {"notes": ["Without the coupling, neither edge is a threefold level that lies clear of the other bands, so no split-off energy is given.", "The remaining notes are on the crystal's structure and ground state.", "In our tests on compounds of Rh, Ir, Pd, Pt or Au with oxygen or a halogen, so narrow a gap in r²SCAN+rVV10 was typically 45 to 65% narrower than HSE06's, which may itself be too wide."]}, "run_times": {"this_property": ["r²SCAN single point, 2 runs (6 atoms): 4 s (120 k-points) and 9 s (540 k-points) on 4 vCPUs (AMD EPYC).", "r²SCAN single point with band energies, 2 runs (6 atoms, 300 k-points): 6 s (bands at 10 k-points) and 10 s (bands at 300 k-points) on 4 vCPUs (AMD EPYC).", "r²SCAN+SOC single point with band energies (6 atoms, 224 k-points, with a search for the band edges over many further k-points): 7 s on 16 vCPUs (AMD EPYC).", "Together these used 3.8 vCPU-minutes."]}}